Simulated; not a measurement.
{"title": "First ligand exchange, on amorphous SiO₂ with 4.1 OH per nm²: SiMe₃(OEt) binds at O–H and loses Me as CH₄", "sort": "first ligand exchange", "process": "Steps of this sort occur in an inhibitor's adsorption for area-selective deposition. These molecules and this surface are one of many combinations that were calculated for comparison, and need not be a working process.", "equation": "O–H* + SiMe₃(OEt) → O–SiMe₂(OEt)* + CH₄", "notation": "A star marks what is bound to the surface. Me is methyl and OEt is ethoxo.", "surface": "amorphous SiO₂ with 4.1 OH per nm²", "molecules": ["SiMe₃(OEt), ethoxytrimethylsilane", "CH₄, methane"], "series": [{"series": "on several surfaces: SiMe₃(OEt) binds at X–H and loses Me as CH₄", "what_changes": "the surface", "here": "amorphous SiO₂ with 4.1 OH per nm²"}, {"series": "on amorphous SiO₂ with 4.1 OH per nm²: a precursor of Si binds at O–H and loses Me as CH₄", "what_changes": "the rest of the precursor", "here": "SiMe₃(OEt)"}, {"series": "on amorphous SiO₂ with 4.1 OH per nm²: SiMe₃(OEt) binds at O–H and loses L as HL", "what_changes": "which ligand L reacts", "here": "Me"}], "method": {"slab": "The slab was cut from a glass that the learned potential PET-MAD-S 1.6 quenched from the melt, and that r²SCAN+rVV10 relaxed to zero stress. Its lower part is held, and the cut bonds there are capped with H or OH. That potential chose which silanols to condense, and annealed the top, and r²SCAN+rVV10 then chose among several forms. This is one patch of 1.5 nm² of one glass, whose sites differ from each other and from other patches'. It has strained small rings, and hollows about 5 Å deep. For this record DFT relaxed all but the 34 held atoms of the slab's 101 (Si₂₉H₁₂O₆₀), in a periodic cell of 12.05 by 12.04 Å at 91° (1.45 nm²) that is 27.5 Å high.", "dft": "Plane-wave PAW DFT in our DFT code, with a cutoff of 540 eV (around which the plane waves fade out), the Γ point alone, Gaussian smearing of 0.01 eV and a dipole correction. Each gas is one molecule in a box, at the same cutoff. Structures were converged on r²SCAN+rVV10's own forces, to 0.03 eV/Å unless a doubt says otherwise, by our optimiser, in which a learned potential only chooses the next point. Each energy is then a single point with a search for lower electronic states, magnetic ones included. The values in HSE06-D3(BJ), rev-vdW-DF2, RPBE and ωB97M-V are such single points on r²SCAN+rVV10's structures, and not those methods' own minima or saddles. RPBE has no dispersion term, so can put a state that dispersion binds, as it does a large adsorbed molecule, far too high. The values on a finer k-mesh are single points on the same structures. VASP 6.6.1 repeated r²SCAN+rVV10's single points, with its own PAW datasets and a cutoff of 600 eV.", "search": "Paths were searched with the potential PET-MAD (PET-MAD-S 1.6, learned from r²SCAN without spin), with D3(BJ) added. From 14 choices of reacting atoms it relaxed 288 poses with the bonds half made, tried to climb from 33 of them to saddles, and drove the bonds from 20 other starts, and found 49 paths, repeats included. The choices were of these sorts: at an OH bonded to one Si, with that group's own hydrogen; at an OH bonded to one Si, whose proton is passed on by an OH bonded to one Si. A second learned potential made 192 further searches for saddles and relaxed 200 poses of the adsorbed gas. 7 of the lowest paths were then tried in DFT. The record gives one that runs downhill from the gas if there is one, and otherwise the lowest, preferring those without side reactions. Each saddle has a negative curvature in DFT, and was followed down on both sides. A lower path, or another reaction altogether, may exist. Any barrier between the gas and the path's start wasn't searched for in DFT.", "clusters": "A value “on a cluster” is the slab's in ωB97M-V, plus the named method's less ωB97M-V's on C5H18O2Si2, which is cut from each structure around the reacting atoms, with H on its 3 cut bonds. A gas is its own cluster. Those runs are our DFT code's, all-electron and scalar-relativistic, with the functionals in x2c-TZVPPall with added diffuse functions, and with no counterpoise correction. CCSD(T) is on restricted Hartree–Fock orbitals, with a frozen core and frozen natural orbitals, in x2c-TZVPPall, and MP2 adds the step to x2c-QZVPPall with diffuse functions, without extrapolating. Whatever the cluster leaves out, such as most of a molecule's binding by dispersion, stays the hybrid's. As a test of the cut, the change from r²SCAN+rVV10 to ωB97M-V in the reaction energy differs by 0.06 eV between cluster and slab, or 4% of that value.", "zero_point_terms": "They are harmonic, from the vibrations of 17 atoms at and around the reacting bonds, with all the others held. Each is for r²SCAN+rVV10's own states, and needn't suit a method whose value is between others. None is given for a value whose free molecule isn't wholly among those atoms.", "warnings": "The optimiser's points go through the program's interface for dynamics, which can warn of a trajectory's energy whenever the search jumps to an unrelated structure. A real change of electronic state at a given structure shows against its single point, and is then listed as a doubt."}, "known_errors": ["This sort of step missed our check against measurements. Against 4 measured apparent activation energies, of silanes with silica's OH and of water with Al–CH₃, with zero-point terms added, r²SCAN+rVV10 was off by 0.27 eV on average (31% of their mean size), and too low in 2. On the same structures the error was 0.26 eV (30%) in HSE06-D3(BJ), 0.28 eV (33%) in rev-vdW-DF2, 0.48 eV (56%) in RPBE. Of 5 differences over 0.3 eV between those cases, r²SCAN+rVV10 had the right sign in 3, and was off by 0.45 eV (55%) on average. One reference was measured in supercritical CO₂, and one is our slope through two measured rates. No barrier of a metal precursor, or on a nitride, was checked. As a rough test of energies, one molecule's ligand exchanges in r²SCAN+rVV10 released this share of a whole cycle's measured heat, which includes the film's condensation: 72% for Al₂O₃.", "In 97 random steps of this kind, searched with one potential, a second search with twice the tries found a path more than 0.1 eV lower, or one with no barrier, in 16, where barriers averaged 0.9 eV. Three slower ones hadn't ended, and neither search can find a mechanism that wasn't among its routes.", "On our structures, mostly of non-metals, VASP's single points repeated 133 of r²SCAN+rVV10's barriers to 0.008 eV on average (1% of their mean size), and 159 reaction energies to 0.012 eV (1%). A finer k-mesh moved such values by under 0.01 eV on average (under 1%), and by 0.17 eV at most.", "Energies are electronic ones, extrapolated to no smearing, with no zero-point, thermal or entropy terms and no spin–orbit coupling. They hold for this slab and coverage, and the slab's size wasn't varied for this case."], "doubts": ["Some of these results are doubtful; see the notes after them."], "reacting_bonds": {"site_and_mechanism": "at an OH bonded to one Si, with that group's own hydrogen", "bonds_to_form": ["H99–C103", "Si102–O98"], "bonds_to_break": ["O98–H99", "Si102–C103"]}, "outcome": "One saddle was found on the path.", "values": [{"quantity": "barrier, for a part of the step", "definition": "The energy of the saddle less that of the adsorbed complex. The path itself starts 0.54 eV above the latter, and no barrier between those two was calculated.", "eV": {"r²SCAN+rVV10": 1.73, "CCSD(T) on a cluster": 2.0, "HSE06-D3(BJ)": 1.81, "rev-vdW-DF2": 1.66, "RPBE": 1.68, "ωB97M-V": 1.89, "r²SCAN+rVV10 on a finer k-mesh": 1.73, "r²SCAN+rVV10 in VASP": 1.74}, "agreement": "The slab's 4 methods with dispersion span 0.23 eV, or 13% of r²SCAN+rVV10's value.", "zero_point_term_to_add_eV": {"r²SCAN+rVV10": -0.08}}, {"quantity": "saddle's energy from the gas, for a part of the step", "definition": "The energy of the saddle less that of the reactants apart. It's negative where the saddle lies below the gas's level.", "eV": {"r²SCAN+rVV10": 0.67, "CCSD(T) on a cluster": 0.9, "HSE06-D3(BJ)": 0.66, "rev-vdW-DF2": 0.63, "RPBE": 1.78, "ωB97M-V": 0.79, "r²SCAN+rVV10 on a finer k-mesh": 0.67, "r²SCAN+rVV10 in VASP": 0.66}, "agreement": "The slab's 4 methods with dispersion agree on the sign, and span 0.16 eV, or 24% of r²SCAN+rVV10's value. RPBE, without dispersion, has the same sign as r²SCAN+rVV10."}, {"quantity": "reverse barrier, for a part of the step", "definition": "The energy of the saddle less that of the path's end.", "eV": {"r²SCAN+rVV10": 2.49, "CCSD(T) on a cluster": 2.79, "HSE06-D3(BJ)": 2.48, "rev-vdW-DF2": 2.33, "RPBE": 2.78, "ωB97M-V": 2.65, "r²SCAN+rVV10 on a finer k-mesh": 2.49, "r²SCAN+rVV10 in VASP": 2.49}, "agreement": "The slab's 4 methods with dispersion span 0.32 eV, or 13% of r²SCAN+rVV10's value.", "zero_point_term_to_add_eV": {"r²SCAN+rVV10": -0.06}}, {"quantity": "largest rise", "definition": "Each method's own largest rise from one state to a later one, between the reactants and the products, among the states that it calculated. In r²SCAN+rVV10 it's from the adsorbed complex to the saddle.", "eV": {"r²SCAN+rVV10": 1.73, "CCSD(T) on a cluster": 2.0, "HSE06-D3(BJ)": 1.81, "rev-vdW-DF2": 1.66, "RPBE": 1.78, "ωB97M-V": 1.89, "r²SCAN+rVV10 on a finer k-mesh": 1.73, "r²SCAN+rVV10 in VASP": 1.74}, "agreement": "The slab's 4 methods with dispersion span 0.23 eV, or 13% of r²SCAN+rVV10's value.", "zero_point_term_to_add_eV": {"r²SCAN+rVV10": -0.08}}, {"quantity": "adsorption energy", "definition": "The energy of the adsorbed complex less that of the reactants apart. It's negative where the gas binds, before it reacts. Only places near the reacting sites were searched.", "eV": {"r²SCAN+rVV10": -1.06, "CCSD(T) on a cluster": -1.1, "HSE06-D3(BJ)": -1.16, "rev-vdW-DF2": -1.04, "RPBE": 0.1, "ωB97M-V": -1.1, "r²SCAN+rVV10 on a finer k-mesh": -1.06, "r²SCAN+rVV10 in VASP": -1.08}, "agreement": "The slab's 4 methods with dispersion agree on the sign, and span 0.12 eV, or 11% of r²SCAN+rVV10's value. RPBE, without dispersion, has the opposite sign to r²SCAN+rVV10."}, {"quantity": "reaction energy", "definition": "The energy of the products apart less that of the reactants apart. It's negative where the step releases energy. The surface after was relaxed from this path's end, and may not be in its lowest form.", "eV": {"r²SCAN+rVV10": -1.68, "CCSD(T) on a cluster": -1.75, "HSE06-D3(BJ)": -1.68, "rev-vdW-DF2": -1.59, "RPBE": -1.07, "ωB97M-V": -1.72, "r²SCAN+rVV10 on a finer k-mesh": -1.68, "r²SCAN+rVV10 in VASP": -1.68}, "agreement": "The slab's 4 methods with dispersion agree on the sign, and span 0.13 eV, or 8% of r²SCAN+rVV10's value. RPBE, without dispersion, has the same sign as r²SCAN+rVV10."}, {"quantity": "reaction energy to the lowest product found", "definition": "The same equation's energy, to the lowest product of a separate search over sites and conformers, which a learned potential proposed and DFT relaxed. No path to that product was calculated. This case's series take this value. Its route or site, before it relaxed: at an OH bonded to one Si, with that group's own hydrogen. In it O92 is bonded to Si71 and Si102; Si102 is bonded to O92, O117, C107 and C111.", "eV": {"r²SCAN+rVV10": -2.19, "HSE06-D3(BJ)": -2.2, "rev-vdW-DF2": -2.09, "RPBE": -1.33, "ωB97M-V": -2.19, "r²SCAN+rVV10 on a finer k-mesh": -2.19, "r²SCAN+rVV10 in VASP": -2.2}, "agreement": "The slab's 4 methods with dispersion agree on the sign, and span 0.11 eV, or 5% of r²SCAN+rVV10's value. RPBE, without dispersion, has the same sign as r²SCAN+rVV10."}, {"quantity": "reaction energy before anything leaves", "definition": "The energy of the path's end less that of the reactants apart.", "eV": {"r²SCAN+rVV10": -1.82, "CCSD(T) on a cluster": -1.9, "HSE06-D3(BJ)": -1.82, "rev-vdW-DF2": -1.7, "RPBE": -0.99, "ωB97M-V": -1.86, "r²SCAN+rVV10 on a finer k-mesh": -1.82, "r²SCAN+rVV10 in VASP": -1.82}, "agreement": "The slab's 4 methods with dispersion agree on the sign, and span 0.16 eV, or 9% of r²SCAN+rVV10's value. RPBE, without dispersion, has the same sign as r²SCAN+rVV10."}, {"quantity": "desorption energy of what leaves", "definition": "The energy of the products apart less that of the path's end. It includes the surface's relaxation afterwards, and no barrier to it was searched for.", "eV": {"r²SCAN+rVV10": 0.14, "CCSD(T) on a cluster": 0.15, "HSE06-D3(BJ)": 0.14, "rev-vdW-DF2": 0.12, "RPBE": -0.07, "ωB97M-V": 0.14, "r²SCAN+rVV10 on a finer k-mesh": 0.14, "r²SCAN+rVV10 in VASP": 0.14}, "agreement": "The slab's 4 methods with dispersion agree on the sign, and span 0.02 eV, or 14% of r²SCAN+rVV10's value. RPBE, without dispersion, has the opposite sign to r²SCAN+rVV10.", "zero_point_term_to_add_eV": {"r²SCAN+rVV10": -0.03}}], "notes": ["Where two minima follow each other on the path, the saddle between them wasn't located. They can differ in conformation or in bonding.", "No rate is given, since the barrier or the vibrations that were calculated don't support one."], "states": {"about": "All of these are r²SCAN+rVV10's, unless a key names another method. An atom's number is its place in the cell, and a bonded neighbour is any atom within about 1.3 times the sum of the covalent radii, which at a saddle can be a mere contact. Energies count from the surface before the step, with any arriving gas far away. An imaginary wavenumber is from DFT's curvature along a direction that the optimiser's model gave, so its size is a lower limit. Stiff vibrations are the harmonic ones above 1300 cm⁻¹, of the atoms around the reacting bonds alone. A slab's gap and edges are those of the whole thin slab at its k-points, surface states and underside included, so they aren't the material's own. Where a molecule has no bound empty level, its LUMO is a state of its box. The dipole is the whole cell's, and is positive where its positive end is on top.", "in_order": [{"state": "the surface before the step", "is": "a minimum", "lengths_Å": {"O98–H99": 0.98}, "stiff_vibrations_per_cm": [3478], "bonded_neighbours_Å": {"O98": "H99 0.98, Si74 1.59", "H99": "O98 0.98"}, "bader_charges_e": {"O98": -1.49, "H99": 0.66}, "gap_eV": {"r²SCAN+rVV10": 6.22, "HSE06-D3(BJ)": 7.34}, "band_edges_from_the_vacuum_eV": {"r²SCAN+rVV10": {"highest_filled": -8.15, "lowest_empty": -1.93}, "HSE06-D3(BJ)": {"highest_filled": -9.09, "lowest_empty": -1.75}}, "dipole_e_Å": -0.49}, {"state": "the arriving gas", "is": "a molecule of SiC₅H₁₄O", "lengths_Å": {"Si102–C103": 1.87}, "bonded_neighbours_Å": {"Si102": "O117 1.65, C111 1.86, C103 1.87, C107 1.87", "C103": "H106 1.09, H105 1.09, H104 1.09, Si102 1.87"}, "bader_charges_e": {"Si102": 3.05, "C103": -0.73}, "homo_lumo_gap_eV": {"r²SCAN+rVV10": 6.22, "HSE06-D3(BJ)": 6.65}}, {"state": "the adsorbed complex", "is": "a minimum off the path, the lowest that was found with the gas whole, which may lie at another site", "energy_eV": -1.06, "lengths_Å": {"Si102–C103": 1.86, "O117–H99": 1.6, "O117–O98": 2.6}, "bonded_neighbours_Å": {"O98": "H99 1.01, Si74 1.62", "H99": "O98 1.01", "Si102": "O117 1.68, C107 1.86, C103 1.86, C111 1.86", "C103": "H106 1.09, H105 1.09, H104 1.09, Si102 1.86", "O117": "C116 1.44, Si102 1.68"}, "bader_charges_e": {"O98": -1.49, "H99": 0.66, "Si102": 3.04, "C103": -0.77, "O117": -1.4, "sum over the atoms from the gas": 0.06}, "gap_eV": {"r²SCAN+rVV10": 5.21, "HSE06-D3(BJ)": 6.15}, "dipole_e_Å": -0.4}, {"state": "the path's start", "is": "a minimum", "energy_eV": -0.52, "lengths_Å": {"H99–C103": 2.98, "Si102–O98": 3.61, "O98–H99": 0.96, "Si102–C103": 1.87}}, {"state": "the saddle", "is": "a saddle", "energy_eV": 0.67, "lengths_Å": {"H99–C103": 1.22, "Si102–O98": 3.15, "O98–H99": 1.5, "Si102–C103": 2.1}, "angles_deg": {"O98–H99–C103": 157, "Si102–C103–H99": 70, "H99–O98–Si102": 31, "C103–Si102–O98": 57}, "imaginary_wavenumber_per_cm": 315, "bonded_neighbours_Å": {"O98": "Si74 1.58", "H99": "C103 1.22", "Si102": "O117 1.62, C111 1.83, C107 1.83, C103 2.10", "C103": "H106 1.09, H105 1.09, H104 1.10, H99 1.22, Si102 2.10"}, "bader_charges_e": {"O98": -1.54, "H99": 0.36, "Si102": 3.01, "C103": -0.63}, "gap_eV": {"r²SCAN+rVV10": 5.85, "HSE06-D3(BJ)": 6.91}, "dipole_e_Å": -0.01}, {"state": "intermediate 1", "is": "a minimum", "energy_eV": 0.64, "lengths_Å": {"H99–C103": 1.13, "Si102–O98": 3.3, "O98–H99": 1.89, "Si102–C103": 2.3}}, {"state": "the path's end", "is": "a minimum", "energy_eV": -1.82, "lengths_Å": {"H99–C103": 1.09, "Si102–O98": 1.68, "O98–H99": 4.12, "Si102–C103": 5.25}, "bonded_neighbours_Å": {"O98": "Si74 1.61, Si102 1.68", "H99": "C103 1.09", "Si102": "O117 1.63, O98 1.68, C111 1.85, C107 1.86", "C103": "H106 1.09, H105 1.09, H99 1.09, H104 1.09"}, "bader_charges_e": {"O98": -1.67, "H99": 0.01, "Si102": 3.14, "C103": 0.0}, "gap_eV": {"r²SCAN+rVV10": 5.24, "HSE06-D3(BJ)": 6.22}, "dipole_e_Å": -0.34}, {"state": "the surface after the step", "is": "a minimum", "lengths_Å": {"Si102–O98": 1.68}, "bonded_neighbours_Å": {"O98": "Si74 1.61, Si102 1.68", "Si102": "O117 1.63, O98 1.68, C111 1.85, C107 1.86"}, "bader_charges_e": {"O98": -1.67, "Si102": 3.14}, "gap_eV": {"r²SCAN+rVV10": 5.22, "HSE06-D3(BJ)": 6.19}, "band_edges_from_the_vacuum_eV": {"r²SCAN+rVV10": {"highest_filled": -6.95, "lowest_empty": -1.73}, "HSE06-D3(BJ)": {"highest_filled": -7.72, "lowest_empty": -1.52}}, "dipole_e_Å": -0.34}, {"state": "the leaving gas", "is": "a molecule of CH₄", "lengths_Å": {"H99–C103": 1.09}, "bonded_neighbours_Å": {"H99": "C103 1.09", "C103": "H105 1.09, H104 1.09, H99 1.09, H106 1.09"}, "bader_charges_e": {"H99": -0.01, "C103": 0.02}, "homo_lumo_gap_eV": {"r²SCAN+rVV10": 9.74, "HSE06-D3(BJ)": 10.18}}]}, "structures": {"about": "Positions in Å of the reacting groups and the atoms that hold them, with the vacuum along +z. The slab is periodic in its plane, so two bonded atoms may be printed a cell apart. The minima and saddles are r²SCAN+rVV10's.", "the path's start": "Si74 7.41 1.83 14.84; O98 7.28 2.78 16.15; H99 6.49 2.67 16.69; Si102 4.29 4.71 16.73; C103 5.69 5.31 17.81; H104 6.60 4.73 17.72; H105 5.96 6.34 17.57; H106 5.38 5.27 18.86; C107 4.58 5.11 14.93; H108 4.63 6.19 14.77; H109 3.78 4.72 14.31; H110 5.52 4.69 14.56; C111 3.98 2.87 16.93; H112 4.53 2.24 16.23; H113 4.18 2.53 17.95; H114 2.93 2.69 16.73; C115 1.48 6.99 18.35; C116 2.73 6.77 17.53; O117 2.88 5.39 17.26; H118 0.62 6.57 17.84; H119 1.58 6.50 19.32; H120 1.31 8.05 18.52; H121 2.66 7.32 16.58; H122 3.61 7.16 18.06", "the saddle": "Si74 7.37 1.93 14.88; O98 7.27 2.96 16.07; H99 6.38 3.88 16.84; Si102 4.45 4.31 16.40; C103 6.10 4.79 17.61; H104 7.16 4.72 17.87; H105 6.01 5.82 17.26; H106 5.54 4.59 18.52; C107 4.80 4.88 14.69; H108 5.04 5.94 14.67; H109 3.90 4.72 14.09; H110 5.62 4.33 14.22; C111 3.98 2.57 16.73; H112 4.75 1.86 16.43; H113 3.76 2.43 17.79; H114 3.07 2.35 16.16; C115 2.17 7.17 17.95; C116 3.26 6.68 17.04; O117 3.39 5.26 17.18; H118 1.23 6.68 17.71; H119 2.42 6.96 18.99; H120 2.04 8.24 17.83; H121 3.04 6.91 15.99; H122 4.22 7.16 17.29", "the path's end": "Si74 7.36 1.88 14.85; O98 7.06 2.82 16.12; H99 8.37 6.08 18.27; Si102 5.59 3.31 16.77; C103 9.09 6.89 18.38; H104 10.09 6.52 18.16; H105 8.84 7.69 17.70; H106 9.06 7.26 19.41; C107 4.35 3.53 15.42; H108 4.70 4.24 14.66; H109 3.40 3.91 15.81; H110 4.14 2.58 14.92; C111 5.10 2.05 18.03; H112 4.93 1.08 17.56; H113 5.88 1.94 18.79; H114 4.18 2.34 18.54; C115 4.10 5.70 18.60; C116 5.18 5.90 17.56; O117 6.01 4.74 17.44; H118 3.40 4.92 18.30; H119 4.53 5.44 19.56; H120 3.52 6.63 18.72; H121 4.75 6.15 16.58; H122 5.84 6.72 17.83"}, "notes_on_the_results": {"doubts": ["Si102–C103 parted between intermediate 1 and the path's end, where no saddle was located, so the saddles given are those of other parts of the step.", "The path's start lies 0.54 eV above the adsorbed complex. No path up to it was converged, so a higher saddle may lie there. Or a much easier way may start from that complex."]}, "run_times": ["search for the step's paths with the learned potential PET-MAD and D3(BJ) (122 atoms): 5,867 s on 16 vCPUs (Intel Xeon).", "first guesses at the step's saddles with the learned potential PET-MAD and D3(BJ) (122 atoms): 523 s on 16 vCPUs (Intel Xeon).", "searches for saddles and their ends with a learned potential, and not DFT, 3 runs (122 atoms): 53 to 243 s each on one shared H100.", "relaxations with a learned potential, and not DFT, 2 runs (117 to 122 atoms): 37 to 51 s each on one shared H100.", "checks of the proposed structures with the learned potential PET-MAD and D3(BJ), 2 runs (122 atoms): 84 to 370 s each on 8 vCPUs (AMD EPYC).", "r²SCAN+rVV10 relaxation in our DFT code, with the learned potential PET-MAD choosing the steps, 10 runs (101 to 122 atoms): 30 to 73 s each on 16 vCPUs (AMD EPYC, Intel Xeon).", "r²SCAN+rVV10 single point in our DFT code, with a search for lower electronic states, 16 runs (101 to 122 atoms): 39 to 217 s each on 16 vCPUs (AMD EPYC, Intel Xeon).", "r²SCAN+rVV10 relaxation of a molecule in our DFT code, with the learned potential PET-MAD choosing the steps, 3 runs (5 to 21 atoms): 16 to 40 s each on 8 vCPUs (AMD EPYC).", "r²SCAN+rVV10 single point of a molecule in our DFT code, with a search for lower electronic states, 5 runs (5 to 21 atoms): 15 to 70 s each on 8 vCPUs (AMD EPYC, Intel Xeon).", "r²SCAN+rVV10 search for saddles and their ends in our DFT code, with the learned potential PET-MAD choosing the steps (122 atoms): 1,156 s on 16 vCPUs (AMD EPYC).", "search for the lowest product with the learned potential PET-MAD and D3(BJ) (122 atoms): 520 s on 16 vCPUs (AMD EPYC).", "rev-vdW-DF2 single point in our DFT code, with a search for lower electronic states, 2 runs (101 to 117 atoms): 30 to 40 s each on 16 vCPUs (AMD EPYC).", "RPBE single point in our DFT code, with a search for lower electronic states, 2 runs (101 to 117 atoms): 18 to 26 s each on 16 vCPUs (AMD EPYC).", "HSE06-D3(BJ) single point in our DFT code, with a search for lower electronic states, 2 runs (101 to 117 atoms): 14 to 15 s each on one H200.", "ωB97M-V single point in our DFT code, with a search for lower electronic states, 2 runs (101 to 117 atoms): 23 to 30 s each on one H200.", "rev-vdW-DF2 single point of a molecule in our DFT code, with a search for lower electronic states, 2 runs (5 to 21 atoms): 13 to 29 s each on 8 vCPUs (AMD EPYC).", "RPBE single point of a molecule in our DFT code, with a search for lower electronic states, 2 runs (5 to 21 atoms): 7 to 19 s each on 8 vCPUs (AMD EPYC).", "HSE06-D3(BJ) single point of a molecule in our DFT code, with a search for lower electronic states (21 atoms): 14 s on one H200.", "ωB97M-V single point of a molecule in our DFT code, with a search for lower electronic states (21 atoms): 15 s on one H200.", "HSE06-D3(BJ) single point of a molecule in our DFT code, with a search for lower electronic states (5 atoms): 13 s on 8 vCPUs (AMD EPYC).", "ωB97M-V single point of a molecule in our DFT code, with a search for lower electronic states (5 atoms): 31 s on 8 vCPUs (AMD EPYC).", "rev-vdW-DF2 single points on 4 structures in our DFT code, with a search for lower electronic states (122 atoms): 132 s on 16 vCPUs (AMD EPYC).", "RPBE single points on 4 structures in our DFT code, with a search for lower electronic states (122 atoms): 87 s on 16 vCPUs (AMD EPYC).", "HSE06-D3(BJ) single points on 4 structures in our DFT code, with a search for lower electronic states (122 atoms): 45 s on one H200.", "ωB97M-V single points on 4 structures in our DFT code, with a search for lower electronic states (122 atoms): 88 s on one H200.", "r²SCAN+rVV10 single points on 4 structures in our DFT code, with a search for lower electronic states (122 atoms): 633 s on 16 vCPUs (AMD EPYC).", "r²SCAN+rVV10 force constants by finite differences in our DFT code, 5 runs (101 to 122 atoms): 187 to 1,713 s each on 16 vCPUs (AMD EPYC, Intel Xeon).", "r²SCAN+rVV10 force constants by finite differences in our DFT code, 2 runs (5 to 21 atoms): 55 to 704 s each on 8 vCPUs (AMD EPYC, Intel Xeon).", "single points of a molecule or a capped cluster in HSE06-D3(BJ), ωB97M-V, r²SCAN+rVV10, in a triple-zeta basis, in our DFT code, 7 runs (5 to 27 atoms): 7 to 39 s each on 8 vCPUs (AMD EPYC).", "CCSD(T) of a molecule or a capped cluster in a triple-zeta basis, with MP2 in a quadruple-zeta one, in our DFT code, 2 runs (5 to 6 atoms): 7 s each on 8 vCPUs (AMD EPYC).", "CCSD(T) of a molecule or a capped cluster in a triple-zeta basis, with MP2 in a quadruple-zeta one, in our DFT code, 5 runs (21 to 27 atoms): 90 to 633 s each on 16 vCPUs (AMD EPYC, Intel Xeon)."]}